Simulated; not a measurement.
{"formula": "Rb2GdF6", "space_group": "P-62m", "property": "magnetic ground state among collinear orders", "method": {"name": "r²SCAN", "program": "dft", "known_error": "On compounds whose moments are Gd's in our tests, it told rightly whether a magnet has a net moment or is an antiferromagnet in 74 of 88, and gave a net moment to 14 of the 68 antiferromagnets. Its competing phases and elements may have used any of our builds. Put on one zero, their energies agreed within 0.13 meV per atom in nine of ten, but about one magnetic run in fifty ended in another state."}, "notes": ["The moments are spins alone, and a site's is that within a sphere whose radius is about 0.4 of its atom's shortest bond.", "A label such as F1 counts that element's sites, in the structure's order.", "Without a U, r²SCAN can turn an insulating oxide or halide with moments into a metal.", "r²SCAN can choose the wrong magnetic order in a metal."], "caution": "Some of these results are doubtful; see the notes after them.", "values": {"magnetic_order": "ferromagnetic", "kind_of_order_is_decided_in_this_method": false, "net_moment_μB_per_formula_unit": 8.0, "magnetisation_T": 0.62, "site_moments_μB": {"Gd": 6.87, "F1": 0.14, "F2": 0.19}, "spin_polarisation_at_fermi_level_percent": -81, "whole_band_gap_of_the_insulating_spin_eV": 7.86, "list_of_orders": [{"order": "parallel spins", "energy_meV_per_magnetic_atom": 0}, {"order": "spins opposed in none of the Gd–Gd pairs at 3.67 Å and 2/3 at 6.89 Å", "energy_meV_per_magnetic_atom": 2.4}, {"order": "spins opposed in half of the Gd–Gd pairs at 3.67 Å and 2/3 at 6.89 Å", "energy_meV_per_magnetic_atom": 26}, {"order": "spins opposed in half of the Gd–Gd pairs at 3.67 Å and none at 6.89 Å", "energy_meV_per_magnetic_atom": 26}, {"order": "spins opposed in all of the Gd–Gd pairs at 3.67 Å and none at 6.89 Å", "energy_meV_per_magnetic_atom": 78}]}, "structure": {"cell": {"a": 6.893, "c": 3.67}, "sites": [["Rb", "2c", "1/3", "2/3", 0], ["Gd", "1b", 0, 0, 0.5], ["F", "3f", 0.2205, 0, 0], ["F", "3g", 0.6663, 0, 0.5]], "relaxed_in": "r²SCAN", "starting_structure": "a calculated one from the Alexandria database"}, "ground_state": {"method": "r²SCAN", "program": "dft", "energy_above_hull_meV_per_atom": 55}, "notes_on_the_results": {"notes": ["By their coarse meshes of k-points, the list's energies can be several meV off.", "The polarisation is averaged over about 0.1 eV, and is negative since it favours the minority spin.", "Another structure of this formula, one built by analogy with a form of Rb₂TbF₆, in space group C2/c, lies 12 meV per atom below the crystal.", "The magnetic order is undecided, since the lowest states are too close to rank with confidence. One of them has opposed spins and no net moment, and the values are for another.", "This is the lowest state found from ten collinear starts. The list's distances and energies, per Gd, are from rougher runs with fewer k-points, on the structure relaxed from parallel spins. With the full k-points, and relaxed only where that promised a gain, the best other state lies 1.8 meV per Gd higher. The list leaves out further states, from +84 up.", "It is a half-metal, with its gap in the majority spin. The polarisation's average reaches an edge of that gap, so the polarisation isn't a half-metal's 100% in the other spin, and the crystal may only be near one."]}}